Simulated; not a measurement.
{"film": "Mo", "face": "Mo(110)", "precursor": "Mo(PhEt)2", "co_reactants": ["NH3", "H2"], "abbreviations": {"PhEt": "ethylbenzene, C8H10"}, "about": "A calculated cycle of thermal atomic layer deposition (ALD), in growth on one face of the film itself, so it says nothing of nucleation on another material. Its values are calculated, and use a measurement only where they say so. The precursor and the process may never have been tried, and volatility wasn't calculated. * marks an adsorbed species, (g) a gas and (s) a solid. Formulas show which atoms are joined, and no multiple bonds.", "caveat": "In rev-vdW-DF2's tests of this slab with Cl, CO and an adatom, a finer k-mesh than the energies' moved an energy of adsorption by up to 0.03 eV (1.5%), a wider cell (where the site was the same) by 0.02 eV (0.8%), and more held layers by 0.02 eV (0.9%), where the percentages are of those energies' mean size. ", "series": ["Thermal ALD on Mo(110) with NH3 and then H2, in which the metal's precursor changes", "Thermal ALD on Mo(110) from Mo(PhEt)2, in which the co-reactant changes", "Thermal ALD from Mo(PhEt)2 and NH3 and then H2, in which the film or its face changes"], "conditions": "Mo(PhEt)2 at 10 Pa for 2 s, then NH3 at 100 Pa for 10 s, then H2 at 100 Pa for 10 s, each followed by 5 s in vacuum.", "method": {"slab": "The slab was cut from the crystal at rev-vdW-DF2's lattice (a = 3.149 Å), and is 6.7 Å thick, with its lowest 50% of atoms held.", "dft": "Plane-wave PAW DFT in our DFT code. Each adsorbed fragment and each step was calculated alone on a slab about 11 to 14 Å wide. Learned potentials proposed poses and paths, and rev-vdW-DF2 gave the structures and the adsorbates' harmonic vibrations. r²SCAN+rVV10, optB88-vdW and RPBE are single points on those. optB88-vdW is close kin to rev-vdW-DF2, so their agreement shows little. RPBE has no dispersion, and can leave a molecule unbound on those structures, which acts as a false barrier to its landing, so its kinetics means little for bulky precursors.", "network": "The steps were listed by rule: the loss of each ligand, the scissions of small fragments, chosen transfers of H and of ligands, and the ways to volatile products. A step outside that list may be faster. A metal complex or silane that any of our cycles doses is taken only in the pose in which it lands, even where a step makes it on the face. Some have a form that is lower by 0.2 to about 2 eV, so such a step can be far too slow. A larger ligand breaks down only by the one or two routes that a rough search with the learned potential PET-MAD found easiest, and takes H in one order. That choice matters: for one Ru precursor, adding other cycles' carbon fragments cut the growth 7 to 600 times, and the precursor's own deposition thousands of times.", "rates": "Harmonic transition-state theory, on the adsorbates' own modes less a saddle's lowest, with those under 50 cm⁻¹ raised to that, and ideal gases with their full entropy. There's no tunnelling, and equivalent paths count once. Diffusion and a molecule's landing in its adsorbed state are assumed to have no barrier. An atom joins or leaves a solid, with no barrier, as a bare adatom. On a flat face a lone one usually lies well above the solid, so the last ligand may leave more easily at a real step or island. A metal atom can also do so with one of the face's O, as at a kink, and in a further run with one halogen. Either can give etching, which may or may not be real. Where DFT's layers of a compound film's own elements, or of Al or Zn, gather into islands, atoms also pass straight between those and the solids, which can speed etching as well as growth, though a step's values are a lone adatom's. Other atoms first have to leave theirs.", "simulation": "Our own mean-field rate equations, with 15 sites a nm² and nothing fitted to measurements, ran from the clean face for up to 100 cycles. Residues can go on building up for thousands, so even a growth that isn't marked as still changing may later fall, or stop. By-products never return, one with a metal, Si or B but no C or H leaves no faster than its vapour pressure in that functional allows (where it isn't also a reactant, and the calculated solids and 100 Pa of O2 can make it up; RPBE's is often many powers of ten above the others', and can give false etching), and the face keeps its structure. In a cycle, residues stay on top and block the face, and a solid that their chemical potentials favour is only noted. The precursor was also run by itself, on the steps that all its cycles on this face share, and once more with its metal's carbides, nitrides, oxides and phosphides free to grow and one atomic layer of the film within reach. Any carbon of its own can also become graphite, with no barrier, in a third such run, and in no other. In those three its own O, and its N except on a nitride, are crowded as its other fragments are. No other solid has a surface of its own, so the model can miss the growth of an oxide that ends a real window. The cycles ended sooner only where they repeated exactly, or were very slow to integrate. Any others are marked as still changing if their deposit varied by over 5% plus 0.005 atoms a nm² in the last 30, unless they swing. A swing's mean can depend on the time steps. Bare foreign adatoms that are under 1e-20 a site name no solid, unless the face also holds islands of them, or bare carbon chains.", "crowding": "A fragment's binding weakens as in DFT's layers of it, or of one with the same two or more atoms other than H, and steeply beyond the densest, which a small cell can make too sharp for a large ligand. Any other, and NH3, is raised by the layer's spreading pressure times its van der Waals footprint, and if it's volatile by at most its binding. Any attraction in DFT's layers is left out, unless single atoms gather into islands. A gas with a calculated vapour pressure counts as volatile above 1e-4 Pa, a sharp switch that can itself start or stop the growth. Only this cycle's own layers lend their curves, so another cycle on this face may crowd the same fragment differently. A molecule that may lie on top of the layer takes almost no room, so one that evaporates slowly can pile up past a layer. A metal complex's saddle is raised as its reactants are, and any other by the mean of its two sides. There are no hydrogen bonds between unlike species, so NH3 and H2O are hindered too much. In 5678 of our rev-vdW-DF2 calculations of a fragment or a saddle in a layer of another, made after this rule was chosen, the mean rise was 0.52 eV, and 0.80 eV by this rule, whose mean error was 0.50 eV (77% of the rises' mean size). 40% of those layers were of O, CO, Cl or F, and 75% on pure metals. A full layer can jam, since a step's products need their whole size in it, which can give a false lack of growth. Growth can be very sensitive to those sizes: making one residue 7% smaller cut one cycle's a hundredfold, and giving fragments that differ only in H their own sizes, in place of one, moved some onsets by over 200 K, in several functionals alike. The model also assumes that H crowds only H, that bare metal atoms crowd only each other, that a co-reactant's own O, N, halogen, Si, B, Al or Zn species crowd only each other (but for O beside a halide or oxide precursor), and that all the rest crowd each other. In DFT's layers those groups do crowd each other. The assumption stands in for a real layer's defects and for reactions on top of it, so the groups' amounts can add up to more than a real face holds. One further run has a single group. Where a layer was calculated in two cells, and its lone fragment binds more strongly in the wider one than in the narrower, that gain is left out, as is any smaller repulsion."}, "checks_against_measurements": ["This model missed our pass mark against published processes (70% of each outcome right, and temperatures within 50 K, better than guessing their median and 75% in order). So did an earlier version, whose cases guided its changes. It ran at its own doses, on flat faces, and is fitted to no case, but wasn't built blind to any. Growth counted, self-limited or not, at any temperature that the paper tried, unless one foreign solid stayed favoured. The figures are rev-vdW-DF2's. Its new cases are too few for a pass. Of 6 processes that grew the metal, it grew it in 3, but all of those are just old cases with one more dose. In 6 that grew an oxide or a nitride, it grew no metal, but nothing else either. For 7 precursors, its temperatures of decomposition were a mean 219 K from the published ones (42% of the absolute temperature; +162 K with its sign), or 120 K (23%; +40 K) if their carbon can become graphite, against 85 K for guessing their median. Many of the published ones are only upper bounds, and one is disputed. On the old cases, which are no test of the changes, it grew the metal in 19 of the 24 that did (RPBE in 4, and rev-vdW-DF2 in 2 if every adsorbate crowds every other), and wrongly in 3 of the 11 that didn't. It was off by 78 K (16%; +58 K) in 18 lowest reported temperatures of growth, against 47 K for guessing, and by 267 K (50%; +255 K) in 8 of decomposition, or 126 K (24%; +37 K) with graphite, against 86 K. Temperatures outside 50 to 650 °C count as those ends, and without graphite 9 of the 15 precursors didn't decompose below 650 °C. Most of the processes that grew the metal burn the ligands of Ru, Rh or Ir, and none confirms the model's growth from a chloride, or of a silicide or an aluminide.", "Against the tabulated enthalpies of 26 whole reactions of 12 precursors (halides, carbonyls and RuO₄), for each molecule of precursor, the mean absolute error was 1.57 eV (47% of the mean size) in rev-vdW-DF2, 1.59 (47%) in r²SCAN+rVV10, 1.94 (57%) in optB88-vdW and 1.76 (52%) in RPBE. Every one was too far uphill in every method, so the methods' spread doesn't show this error. VASP repeated three of them in all but RPBE, and was a further 0.05 to 0.36 eV uphill (2% to 13% of the error). In rev-vdW-DF2, 93 differences between them of over 0.3 eV (5.1 on average) were 15% off, and 95% had the right sign. So rev-vdW-DF2 missed our pass mark (0.5 eV and 15%). For 3 that burn two precursors' ligands, the mean absolute error was 5.53 eV (8.9% of the mean size) in rev-vdW-DF2, 4.46 (7.1%) in r²SCAN+rVV10, 5.67 (9.1%) in optB88-vdW and 4.88 (7.8%) in RPBE. So rev-vdW-DF2 missed our pass mark (the same).", "Against 15 barriers of small molecules on Ru, Rh, Ir and NiAl, derived from measurements (three are those of functionals that match molecular beams, one of them RPBE), the mean absolute error was 0.41 eV (46% of the mean size) in rev-vdW-DF2, 0.50 (55%) in r²SCAN+rVV10, 0.35 (39%) in optB88-vdW and 0.16 (18%) in RPBE. On average rev-vdW-DF2 put the 7 from the gas 0.56 eV (77%) too low, the 5 splittings on the surface 0.29 eV (31%) too low and the 3 recombinations 0.28 eV (22%) too high. In rev-vdW-DF2, 29 differences between them of over 0.2 eV (0.87 on average) were 58% off, and 86% had the right sign. So rev-vdW-DF2 missed our pass mark (0.2 eV and 25%, with differences under 50% off and 85% right in sign). RPBE met it. Trends between faces are barely tested. No measured case had a halogen, a precursor or a large ligand, or was on Mo or a silicide.", "Against 9 binding energies of H, O and small molecules on Ru, Rh and Ir, derived from measurements, the mean absolute error was 0.33 eV (29% of the mean size) in rev-vdW-DF2, 0.49 (43%) in r²SCAN+rVV10, 0.33 (29%) in optB88-vdW and 0.29 (25%) in RPBE. In rev-vdW-DF2, all of them were too strong. RPBE's error is mostly that of NH₃ and two alkanes, which it binds too weakly or not at all. In rev-vdW-DF2, 7 differences between them of over 0.2 eV (0.61 on average) were 25% off, and 100% had the right sign. So rev-vdW-DF2 missed our pass mark (0.2 eV and 25%, with differences under 50% off and 85% right in sign). Trends between faces are barely tested. No measured case had a halogen, a precursor or a large ligand, or was on Mo or a compound."], "this_network": {"fragments": 64, "steps": {"with a saddle": 81, "with no saddle on their lowest proposed path": 1, "with an estimated top": 3}, "layers": 12}, "how_steps_are_given": "Each functional's list is the reaction energy and the barrier (electronic, in eV), and log10 of the rate constant per second at 200, 300 and 400 °C. All are for the bare face, and count from reactants that lie apart, so crowding changes them. A rate is the constant times each reactant's coverage, and a landing's is for one site at its dose's pressure. The bonds and the prefactor are rev-vdW-DF2's, and the prefactor goes with the electronic barrier at 300 °C. The lists of fastest steps rank only scissions, chosen transfers and desorption, and not additions or most other reverse steps, which may be faster.", "cycle": {"simulation": "rev-vdW-DF2's at 600 °C", "outcome": "self-limited growth, with solid MoC favoured", "its last cycle's balance for each Mo atom, to two figures, without traces but with side reactions, which an endless supply of gas can make huge": "Mo(PhEt)2(g) + 1000 NH3(g) → Mo(s) + 0.29 PhEt(g) + 1.2 cyclo[C(CHCH2)CHCHCHCHCH](g) + 0.058 C2H4(g) + 0.1 C2H2(g) + 3.8 HCN(g) + 1500 H2(g) + 500 N2(g)", "route": "One closed route along that cycle's net flows, for one unit of Mo. Others run beside it, so its net reaction needn't be the balance. On balance this route takes up no NH3 and H2.", "net": {"reaction": "Mo(PhEt)2(g) → Mo(s) + 2 cyclo[C(CHCH2)CHCHCHCHCH](g) + 2 H2(g)", "electronic energy, and free energy at 200, 300 and 400 °C with each gas at 1 bar, in eV": {"rev-vdW-DF2": [1.46, -1.24, -1.72, -2.19], "r²SCAN+rVV10": [1.77, -0.93, -1.41, -1.88], "optB88-vdW": [1.3, -1.4, -1.87, -2.35], "RPBE": [0.83, -1.88, -2.35, -2.82]}, "by_other_methods": {"about": "Enthalpy at 298 K, partly from measurement. The gases and the solid's free atoms are in each method, in Gaussians, with rev-vdW-DF2's vibrations. The atoms condense by their elements' measured enthalpies of sublimation (CRC Handbook, 2000), and a compound forms from its elements in rev-vdW-DF2. It has no spin–orbit coupling, whose lowering of a heavy atom would put deposition further downhill. No rate or simulation uses it. Against the tabulated enthalpies of 12 reductions of gaseous halides and oxides by H₂, the mean absolute error was 0.46 eV (20% of the mean size) in ωB97M-V, 0.55 (23%) in ωB97M(2) and 0.35 (15%) in CCSD(T). So ωB97M-V missed our pass mark (0.5 eV and 15%). On the 26 reactions by which the slabs' methods were checked, the mean absolute error was 0.72 eV (21% of the mean size) in ωB97M-V, 0.85 (25%) in ωB97M(2) and 0.32 (9.4%) in CCSD(T). On the 3 that burn ligands, the mean absolute error was 1.68 eV (2.7% of the mean size) in ωB97M-V, 1.68 (2.7%) in ωB97M(2) and 0.32 (2.1%) in CCSD(T) (on the 1 that gave a value). No scored case had Rh or Ir.", "enthalpy_at_25_°C_eV": {"ωB97M-V": 0.65, "ωB97M(2)": 1.57}}}, "doses": [{"dose": "Mo(PhEt)2", "sum": "Mo(PhEt)2(g) → Mo(s) + 2 cyclo[C(CHCH2)CHCHCHCHCH](g) + 2 H2(g)", "steps": [{"step": "Mo(PhEt)2(g) → Mo(PhEt)2*", "rev-vdW-DF2": [-2.2, 0.0, 3.7, 3.6, 3.6], "r²SCAN+rVV10": [-2.51, 0.0, 3.7, 3.6, 3.6], "optB88-vdW": [-2.11, 0.0, 3.7, 3.6, 3.6], "RPBE": [0.21, 0.21, -3.6, -3.2, -2.9]}, {"step": "Mo(PhEt)2* → Mo(cyclo[C(CHCH3)CHCHCHCHCH])(PhEt)* + H*", "rev-vdW-DF2": [-3.53, 0.38, 10.5, 11.1, 11.5], "r²SCAN+rVV10": [-3.86, 0.4, 10.4, 10.9, 11.4], "optB88-vdW": [-3.21, 0.44, 9.9, 10.5, 11.0], "RPBE": [-2.18, 0.46, 9.7, 10.4, 10.9], "bonds_at_the_saddle": "C–H 1.47 Å", "log10_prefactor": 14.4}, {"step": "Mo(cyclo[C(CHCH3)CHCHCHCHCH])(PhEt)* → Mo(PhEt)* + cyclo[C(CHCH3)CHCHCHCHCH]*", "rev-vdW-DF2": [-0.51, 0.75, 4.5, 6.1, 7.2], "r²SCAN+rVV10": [-0.55, 0.85, 3.5, 5.2, 6.5], "optB88-vdW": [-0.59, 0.53, 6.9, 8.1, 8.9], "RPBE": [-0.69, 0.08, 11.6, 12.0, 12.2], "bonds_at_the_saddle": "Mo–C 2.95 Å", "log10_prefactor": 12.7}, {"step": "Mo(PhEt)* → Mo(cyclo[C(CHCH3)CHCHCHCHCH])* + H*", "rev-vdW-DF2": [-0.53, 0.46, 9.0, 9.6, 10.1], "r²SCAN+rVV10": [-0.67, 0.41, 9.6, 10.1, 10.5], "optB88-vdW": [-0.4, 0.55, 8.1, 8.9, 9.4], "RPBE": [-0.12, 0.72, 6.2, 7.3, 8.1], "bonds_at_the_saddle": "C–H 1.44 Å", "log10_prefactor": 13.7}, {"step": "Mo(cyclo[C(CHCH3)CHCHCHCHCH])* → Mo* + cyclo[C(CHCH3)CHCHCHCHCH]*", "rev-vdW-DF2": [-0.16, 0.58, 7.0, 8.1, 8.9], "r²SCAN+rVV10": [-0.16, 0.63, 6.5, 7.7, 8.5], "optB88-vdW": [-0.22, 0.49, 8.0, 8.9, 9.6], "RPBE": [-0.3, 0.49, 8.0, 8.9, 9.6], "bonds_at_the_saddle": "Mo–C 2.98 Å", "log10_prefactor": 13.2}, {"step": "cyclo[C(CHCH3)CHCHCHCHCH]* → cyclo[C(CHCH2)CHCHCHCHCH]* + H*", "times": "2", "rev-vdW-DF2": [-0.69, 0.33, 10.6, 11.0, 11.3], "r²SCAN+rVV10": [-0.75, 0.36, 10.3, 10.8, 11.1], "optB88-vdW": [-0.66, 0.39, 9.9, 10.5, 10.8], "RPBE": [-0.6, 0.41, 9.8, 10.3, 10.7], "bonds_at_the_saddle": "C–H 1.52 Å", "log10_prefactor": 13.9}, {"step": "cyclo[C(CHCH2)CHCHCHCHCH]* → cyclo[C(CHCH2)CHCHCHCHCH](g)", "times": "2", "rev-vdW-DF2": [4.04, 4.04, -23.9, -16.2, -10.9], "r²SCAN+rVV10": [4.48, 4.48, -28.6, -20.2, -14.3], "optB88-vdW": [3.74, 3.74, -20.8, -13.7, -8.7], "RPBE": [1.88, 1.88, -0.9, 2.7, 5.2], "log10_prefactor": 19.3}, {"step": "2 H* → H2*, with no saddle by assumption", "times": "2", "note": "Many starts of H2* fell apart as they relaxed on the learned potential PET-MAD, so the simulation lets it split and rejoin with no saddle, beside any path that has one. DFT didn't test that.", "reaction_energy_eV": {"rev-vdW-DF2": 1.01, "r²SCAN+rVV10": 1.13, "optB88-vdW": 0.99, "RPBE": 0.95}}, {"step": "H2* → H2(g)", "times": "2", "rev-vdW-DF2": [0.4, 0.4, 10.5, 11.1, 11.6], "r²SCAN+rVV10": [0.49, 0.49, 9.5, 10.3, 10.9], "optB88-vdW": [0.35, 0.35, 11.0, 11.6, 11.9], "RPBE": [0.21, 0.21, 12.6, 12.8, 13.0], "log10_prefactor": 14.7}, {"step": "Mo* → Mo(s)", "reaction_energy_eV": {"rev-vdW-DF2": -1.12, "r²SCAN+rVV10": -1.18, "optB88-vdW": -1.03, "RPBE": -0.99}}]}]}, "competing_reactions": {"fastest_steps_of_each_reactant_and_ligand": {"Mo(PhEt)2*": [{"step": "Mo(PhEt)2* → Mo(cyclo[C(CHCH3)CHCHCHCHCH])(PhEt)* + H*", "values": "as above"}, {"step": "Mo(PhEt)2* → Mo(PhEt)* + PhEt*", "note": "Its top isn't a converged saddle, but is held where a learned potential's was.", "rev-vdW-DF2": [-3.34, 1.6, 3.4, 4.7], "r²SCAN+rVV10": [-3.56, 1.04, 2.1, 3.8, 5.1], "optB88-vdW": [-3.21, 1.09, 1.4, 3.3, 4.6], "RPBE": [-2.56, 1.12, 1.1, 3.1, 4.4], "log10_prefactor": 12.9}, {"step": "Mo(PhEt)2* → Mo(PhEt)2(g)", "rev-vdW-DF2": [2.2, 2.2, -5.5, -1.3, 1.5], "r²SCAN+rVV10": [2.51, 2.51, -8.9, -4.1, -0.8], "optB88-vdW": [2.11, 2.11, -4.5, -0.5, 2.2], "RPBE": [-0.21, 0.0, 13.0, 13.1, 13.1], "log10_prefactor": 18.0}], "NH3*": [{"step": "NH3* + N* → NH2* + NH*", "rev-vdW-DF2": [-0.63, 0.58, 7.3, 8.1, 8.7], "r²SCAN+rVV10": [-0.65, 0.62, 7.0, 7.8, 8.4], "optB88-vdW": [-0.62, 0.6, 7.1, 7.9, 8.5], "RPBE": [-0.45, 0.7, 6.1, 7.1, 7.8], "bonds_at_the_saddle": "N–H 1.22 Å, N–H 1.45 Å", "log10_prefactor": 13.2}, {"step": "NH3* → NH2* + H*", "rev-vdW-DF2": [-0.83, 0.76, 5.8, 6.9, 7.7], "r²SCAN+rVV10": [-0.9, 0.78, 5.7, 6.8, 7.6], "optB88-vdW": [-0.82, 0.82, 5.2, 6.4, 7.3], "RPBE": [-0.65, 0.92, 4.1, 5.5, 6.5], "bonds_at_the_saddle": "N–H 1.33 Å", "log10_prefactor": 13.6}, {"step": "NH3* → NH3(g)", "rev-vdW-DF2": [1.12, 1.12, 4.3, 6.2, 7.5], "r²SCAN+rVV10": [1.21, 1.21, 3.3, 5.4, 6.8], "optB88-vdW": [1.12, 1.12, 4.3, 6.2, 7.4], "RPBE": [0.67, 0.67, 9.1, 10.2, 10.8], "log10_prefactor": 16.0}], "H2*": [{"step": "H2* → 2 H*", "rev-vdW-DF2": [-1.01, 0.07, 12.9, 12.9, 13.0], "r²SCAN+rVV10": [-1.13, 0.05, 13.0, 13.1, 13.1], "optB88-vdW": [-0.99, 0.09, 12.7, 12.8, 12.8], "RPBE": [-0.95, 0.07, 12.9, 12.9, 12.9], "bonds_at_the_saddle": "H–H 1.02 Å", "log10_prefactor": 13.5}, {"step": "H2* → H2(g)", "values": "as above"}], "PhEt*": [{"step": "PhEt* → cyclo[C(CHCH3)CHCHCHCHCH]* + H*", "rev-vdW-DF2": [-0.7, 0.19, 11.7, 11.8, 12.0], "r²SCAN+rVV10": [-0.85, 0.17, 11.9, 12.0, 12.1], "optB88-vdW": [-0.59, 0.24, 11.2, 11.4, 11.6], "RPBE": [-0.3, 0.37, 9.7, 10.3, 10.6], "bonds_at_the_saddle": "C–H 1.47 Å", "log10_prefactor": 13.5}, {"step": "PhEt* → PhEt(g)", "rev-vdW-DF2": [2.65, 2.65, -10.4, -5.4, -2.0], "r²SCAN+rVV10": [2.95, 2.95, -13.6, -8.0, -4.2], "optB88-vdW": [2.48, 2.48, -8.6, -3.9, -0.7], "RPBE": [0.8, 0.8, 9.3, 10.8, 11.9], "log10_prefactor": 17.9}]}, "the_precursor_alone": {"about": "One dose and purge of the precursor on the clean face at 400 °C, in rev-vdW-DF2's simulation.", "gases_given_off_less_taken_up_per_nm2": {"H2(g)": 9.1, "Mo(PhEt)2(g)": -0.94, "cyclo[C(CCH)CHCHCHCHCH](g)": 0.095}, "left_on_each_nm2": {"C2*": 6.7, "C*": 0.86}, "one_of_its_routes": "Mo(PhEt)2(g) → Mo(s) + 10 H2(g) + 8 C2*", "steps": [{"step": "Mo(PhEt)2(g) → Mo(PhEt)2*", "values": "as above"}, {"step": "Mo(PhEt)2* → Mo(cyclo[C(CHCH3)CHCHCHCHCH])(PhEt)* + H*", "values": "as above"}, {"step": "Mo(cyclo[C(CHCH3)CHCHCHCHCH])(PhEt)* → Mo(PhEt)* + cyclo[C(CHCH3)CHCHCHCHCH]*", "values": "as above"}, {"step": "Mo(PhEt)* → Mo(cyclo[C(CHCH3)CHCHCHCHCH])* + H*", "values": "as above"}, {"step": "Mo(cyclo[C(CHCH3)CHCHCHCHCH])* → Mo* + cyclo[C(CHCH3)CHCHCHCHCH]*", "values": "as above"}, {"step": "cyclo[C(CHCH3)CHCHCHCHCH]* → cyclo[C(CHCH2)CHCHCHCHCH]* + H*", "times": "2", "values": "as above"}, {"step": "cyclo[C(CHCH2)CHCHCHCHCH]* → cyclo[C(CHCH)CHCHCHCHCH]* + H*", "times": "2", "rev-vdW-DF2": [-0.29, 0.62, 7.9, 8.8, 9.5], "r²SCAN+rVV10": [-0.33, 0.67, 7.3, 8.4, 9.1], "optB88-vdW": [-0.23, 0.65, 7.5, 8.5, 9.3], "RPBE": [-0.22, 0.66, 7.4, 8.5, 9.2], "bonds_at_the_saddle": "C–H 1.67 Å", "log10_prefactor": 14.3}, {"step": "cyclo[C(CHCH)CHCHCHCHCH]* → cyclo[C(CCH)CHCHCHCHCH]* + H*", "times": "2", "rev-vdW-DF2": [-0.64, 0.48, 9.3, 10.0, 10.5], "r²SCAN+rVV10": [-0.74, 0.46, 9.4, 10.1, 10.6], "optB88-vdW": [-0.57, 0.56, 8.5, 9.3, 9.9], "RPBE": [-0.62, 0.51, 8.9, 9.7, 10.2], "bonds_at_the_saddle": "C–H 1.48 Å", "log10_prefactor": 14.2}, {"step": "cyclo[C(CCH)CHCHCHCHCH]* → cyclo[C(CCH)CCHCHCHCH]* + H*", "times": "2", "rev-vdW-DF2": [0.17, 1.01, 3.8, 5.4, 6.6], "r²SCAN+rVV10": [0.15, 1.07, 3.1, 4.9, 6.1], "optB88-vdW": [0.18, 1.07, 3.1, 4.9, 6.1], "RPBE": [0.2, 1.06, 3.2, 4.9, 6.2], "bonds_at_the_saddle": "C–H 1.57 Å", "log10_prefactor": 14.3}, {"step": "cyclo[C(CCH)CCHCHCHCH]* → cyclo[C(C)CCHCHCHCH]* + CH*", "times": "2", "rev-vdW-DF2": [-0.04, 1.12, 1.8, 3.8, 5.2], "r²SCAN+rVV10": [-0.11, 1.16, 1.3, 3.4, 4.8], "optB88-vdW": [-0.08, 1.12, 1.8, 3.8, 5.2], "RPBE": [-0.06, 1.15, 1.5, 3.5, 5.0], "bonds_at_the_saddle": "C–C 2.04 Å", "log10_prefactor": 13.6}, {"step": "cyclo[C(C)CCHCHCHCH]* → CCHCHCHCHCC*", "times": "2", "rev-vdW-DF2": [-0.69, 0.92, 3.9, 5.6, 6.7], "r²SCAN+rVV10": [-0.86, 0.89, 4.2, 5.8, 6.9], "optB88-vdW": [-0.68, 0.97, 3.3, 5.1, 6.3], "RPBE": [-0.73, 0.92, 3.9, 5.5, 6.7], "bonds_at_the_saddle": "C–C 1.89 Å", "log10_prefactor": 13.6}, {"step": "CCHCHCHCHCC* → CCHCHCCHCC* + H*", "times": "2", "rev-vdW-DF2": [-0.28, 0.6, 8.3, 9.2, 9.9], "r²SCAN+rVV10": [-0.36, 0.61, 8.2, 9.1, 9.8], "optB88-vdW": [-0.27, 0.66, 7.6, 8.6, 9.4], "RPBE": [-0.26, 0.65, 7.7, 8.8, 9.5], "bonds_at_the_saddle": "C–H 1.61 Å", "log10_prefactor": 14.4}, {"step": "CCHCHCCHCC* → CHCCHCC* + CHC*", "times": "2", "rev-vdW-DF2": [-0.62, 0.95, 4.0, 5.6, 6.7], "r²SCAN+rVV10": [-0.67, 0.96, 3.9, 5.5, 6.6], "optB88-vdW": [-0.53, 1.09, 2.5, 4.4, 5.7], "RPBE": [-0.6, 1.09, 2.5, 4.3, 5.6], "bonds_at_the_saddle": "C–C 1.80 Å", "log10_prefactor": 13.9}, {"step": "CHCCHCC* → CHCCH* + C2*", "times": "2", "rev-vdW-DF2": [-0.47, 0.92, 3.7, 5.3, 6.5], "r²SCAN+rVV10": [-0.61, 0.87, 4.2, 5.7, 6.8], "optB88-vdW": [-0.46, 0.97, 3.2, 4.9, 6.1], "RPBE": [-0.43, 1.02, 2.7, 4.5, 5.7], "bonds_at_the_saddle": "C–C 2.06 Å", "log10_prefactor": 13.4}, {"step": "CHCCH* → CHC* + CH*", "times": "2", "rev-vdW-DF2": [-0.78, 0.51, 7.9, 8.9, 9.5], "r²SCAN+rVV10": [-0.92, 0.51, 8.0, 8.9, 9.6], "optB88-vdW": [-0.83, 0.51, 8.0, 9.0, 9.6], "RPBE": [-0.83, 0.5, 8.1, 9.0, 9.6], "bonds_at_the_saddle": "C–C 1.96 Å", "log10_prefactor": 13.4}, {"step": "CHC* → C2* + H*", "times": "4", "rev-vdW-DF2": [-0.15, 1.0, 3.8, 5.5, 6.6], "r²SCAN+rVV10": [-0.21, 1.02, 3.6, 5.3, 6.5], "optB88-vdW": [-0.14, 1.05, 3.3, 5.1, 6.3], "RPBE": [-0.1, 1.05, 3.3, 5.0, 6.3], "bonds_at_the_saddle": "C–H 1.39 Å", "log10_prefactor": 14.3}, {"step": "CH* → C* + H*", "times": "4", "rev-vdW-DF2": [-0.01, 1.11, 2.3, 4.2, 5.5], "r²SCAN+rVV10": [-0.03, 1.18, 1.5, 3.5, 4.9], "optB88-vdW": [0.04, 1.17, 1.6, 3.6, 5.0], "RPBE": [0.16, 1.24, 0.9, 3.0, 4.5], "bonds_at_the_saddle": "C–H 1.53 Å", "log10_prefactor": 13.9}, {"step": "2 C* → C2*", "times": "2", "rev-vdW-DF2": [-0.13, 1.65, -4.3, -1.3, 0.9], "r²SCAN+rVV10": [-0.1, 1.72, -5.0, -1.9, 0.4], "optB88-vdW": [-0.21, 1.57, -3.5, -0.6, 1.4], "RPBE": [-0.35, 1.39, -1.5, 1.1, 2.8], "bonds_at_the_saddle": "C–C 2.06 Å", "log10_prefactor": 13.2}, {"step": "2 H* → H2*, with no saddle by assumption", "times": "10", "values": "as above"}, {"step": "H2* → H2(g)", "times": "10", "values": "as above"}, {"step": "Mo* → Mo(s)", "values": "as above"}]}, "by_thermodynamics": {"about": "Each reactant's most favourable overall reaction by itself or with the film, whatever its rate, among the calculated solids and this network's gases, by rev-vdW-DF2's free energy at 300 °C.", "Mo(PhEt)2": {"reaction": "31 Mo(s) + Mo(PhEt)2(g) → 16 Mo2C(s) + 10 H2(g)", "electronic energy, and free energy at 200, 300 and 400 °C with each gas at 1 bar, in eV": {"rev-vdW-DF2": [-8.81, -16.41, -17.45, -18.54], "r²SCAN+rVV10": [-7.02, -14.62, -15.66, -16.75], "optB88-vdW": [-8.04, -15.63, -16.67, -17.76], "RPBE": [-4.61, -12.21, -13.25, -14.34]}, "agreement": "The functionals agree on the sign at 300 °C, where they differ by up to 4.20 eV, or 27% of its mean size."}, "NH3": {"reaction": "2 Mo(s) + NH3(g) → Mo2N(s) + 3/2 H2(g)", "electronic energy, and free energy at 200, 300 and 400 °C with each gas at 1 bar, in eV": {"rev-vdW-DF2": [-0.29, -0.78, -0.82, -0.86], "r²SCAN+rVV10": [-0.12, -0.61, -0.64, -0.69], "optB88-vdW": [-0.35, -0.84, -0.88, -0.92], "RPBE": [0.37, -0.12, -0.16, -0.2]}, "agreement": "The functionals agree on the sign at 300 °C, where they differ by up to 0.72 eV, or 115% of its mean size."}, "H2": "none"}, "decomposition_in_the_gas": {"method": "Single points in Gaussian bases in our DFT code, on PBE0-D3(BJ) structures, for the single steps that a search with the learned potential OrbMol-v2 found likeliest. Saddles have transition-state theory's rates, and bonds that break without one a ceiling, from rejoining at every collision. The rates are for 10 Pa of the vapour in 100 Pa of N2, and are forward ones alone, so less is lost where the products rejoin. Surfaces, chains and routes of several steps aren't counted, and can be far faster. Against 5 measured rates of silanes' and aluminium alkyls' eliminations at high pressure, the rates were off by a mean factor of 18.1 in ωB97M-V, 19.8 in PBE0-D3(BJ) and 86.0 in r²SCAN-D4. As free-energy barriers, in ωB97M-V, 8 differences between them of over 0.2 eV (0.68 on average) were 29% off, and 100% had the right sign. So ωB97M-V missed our pass mark (tenfold, with differences under 50% off and 85% right in sign). No transition metal's rate was checked, nor the slowing at low pressure. These rates aren't in the simulation.", "Mo(PhEt)2": {"fastest_at_400_°C": "Mo(PhEt)2 → Mo(cyclo[C(CH2)CHCHCHCHCH])(PhEt) + CH3", "log10 of a ceiling on the calculated channels' forward rate per second at 200, 300 and 400 °C": {"ωB97M-V": [-14.9, -8.8, -4.5], "PBE0-D3(BJ)": [-14.3, -8.4, -4.2], "r²SCAN-D4": [-11.4, -6.0, -2.1], "ωB97M(2)": [-17.5, -11.0, -6.4]}}, "NH3": {"fastest_at_400_°C": "NH3 → NH2 + H", "log10 of a ceiling on the calculated channels' forward rate per second at 200, 300 and 400 °C": {"ωB97M-V": [-38.2, -29.6, -23.6], "PBE0-D3(BJ)": [-36.8, -28.6, -22.7], "r²SCAN-D4": [-36.3, -28.1, -22.3], "ωB97M(2)": [-38.4, -29.8, -23.8], "CCSD(T)": [-37.9, -29.4, -23.5]}}, "H2": {"fastest_at_400_°C": "H2 → 2 H", "log10 of a ceiling on the calculated channels' forward rate per second at 200, 300 and 400 °C": {"ωB97M-V": [-39.8, -31.6, -25.8], "PBE0-D3(BJ)": [-38.0, -30.1, -24.5], "r²SCAN-D4": [-39.4, -31.3, -25.6], "ωB97M(2)": [-39.8, -31.6, -25.8], "CCSD(T)": [-40.2, -31.9, -26.1]}}}}, "simulated_growth": {"about": "Simulated every 25 °C. Growth is the metal's atoms a nm² in the last cycle, and counts from 0.15. It's unlimited, as in chemical vapour deposition, if it's over 30 or if a dose of the precursor by itself still deposits over a quarter as much after 200 to 1,900 s of it, on the shared steps, which lack any traps or routes that this cycle's add. That deposit may then still be changing, by tenfold or more. What one reactant deposits otherwise is named at about that share, and etching is a net loss of the metal. Such rates assume an endless supply of gas. Self-limited growth needn't be saturated, since the cycle may clear the residues that stop a reactant by itself. A window is where growth is self-limited, the metal's share of the deposit is within 9 at.% of the film's, the precursor doesn't go on depositing with its residues, and no foreign solid is named. One is named only if it's favoured at the end of every dose (in unlimited growth, of the precursor's), among the elements and the incomplete set of compounds, nearly all binary, that were calculated. The face also has to hold over one atom a nm² of each of its foreign elements, even if only in whole ligands, so a solid may be favoured within a window too. Of several, the one that gains most for each of its atoms is named, though another may be more stable. All four functionals put every checked deposition from a halide, a carbonyl or RuO4 too far uphill, by about half of its enthalpy's mean size, so a lack of growth, or etching, may be false even where they agree.", "doubt": "The precursor's carbon has no sink in the model's main runs, so any that stays shuts the face, and limits the growth by assumption. A lack of deposition by the precursor alone, or a window's upper end, is therefore no sign that it's stable. In the other limit, if its carbon can also become graphite with no barrier, which may be too easy, the precursor alone first goes on depositing at 200 °C in rev-vdW-DF2. Only bare C atoms and chains become graphite, so any other fragments can jam the face, and delay that by over 100 K. Near or below the simulated amounts of CN*, DFT's layers rebuild the face or react, so their saturation is unsure, and a real face may go on reacting.", "rev-vdW-DF2": {"outcomes": {"50 to 300 °C": "no growth of Mo, with solid MoC favoured", "325 °C": "no growth of Mo, with solid MoN favoured", "350 to 575 °C": "no growth of Mo, with solid MoC favoured", "600 to 625 °C": "self-limited growth, with solid MoC favoured", "650 °C": "self-limited growth, with solid MoC favoured; the precursor by itself deposits more if its residues can form MoC"}, "°C": [100, 150, 200, 250, 300, 350, 400], "Mo in a cycle": [0, 0, 0, 0, 0, 0.0055, 0.075], "Mo from the precursor alone, with no sink for its carbon": [0, 0, 0, 0, 0, 0, 0], "Mo from the precursor alone, if its residues can form solids, and its carbon graphite, with no barrier": [0, 0, 0.9, 5.1, 77, 740, 2900], "C left in broken ligands by its first dose": [19, 19, 19, 18, 14, 14, 14], "at_400_°C_where_the_cycles_give_no_growth": {"left_on_each_nm2": {"N*": 8.1, "C2*": 5.3, "C*": 1.6, "CN*": 0.25}}}, "r²SCAN+rVV10": {"outcomes": {"50 to 325 °C": "no growth of Mo, with solid MoC favoured", "350 to 400 °C": "no growth of Mo, with solid MoN favoured", "425 to 650 °C": "no growth of Mo, with solid MoC favoured"}, "°C": [100, 150, 200, 250, 300, 350, 400], "Mo in a cycle": [0, 0, 0, 0, 0, 0, 0], "Mo from the precursor alone, with no sink for its carbon": [0, 0, 0, 0, 0, 0, 0], "Mo from the precursor alone, if its residues can form solids, and its carbon graphite, with no barrier": [0, 0, 0.012, 1.3, 8.1, 100, 700], "C left in broken ligands by its first dose": [20, 20, 20, 20, 18, 14, 14], "at_400_°C_where_the_cycles_give_no_growth": {"left_on_each_nm2": {"N*": 9.9, "CN*": 7.1}, "most_limiting_step": "HCN* → HCN(g), in the dose and purge of H2. Its barrier on the bare face is 3.65 eV. Made ten times faster both ways, it raises the growth a few cycles later from 0.0021 to 0.0049, the most of 25 tried that pile up no residue. Over the last 20 of 200 more cycles the mean growth is 0.0049 with that haste, and 0.0021 without."}}, "optB88-vdW": {"outcomes": {"50 °C": "no growth of Mo, with solid MoC favoured", "75 to 125 °C": "no growth of Mo, with solid MoN favoured", "150 to 225 °C": "no growth of Mo, with solid MoC favoured", "250 °C": "no growth of Mo, with solid C favoured", "275 to 575 °C": "no growth of Mo, with solid MoC favoured", "600 °C": "self-limited growth, with solid MoC favoured", "625 to 650 °C": "self-limited growth, with solid MoC favoured; the precursor by itself deposits more if its residues can form MoC"}, "°C": [100, 150, 200, 250, 300, 350, 400], "Mo in a cycle": [0, 0, 0, 0, 0.021, 0.065, 0.12], "Mo from the precursor alone, with no sink for its carbon": [0, 0, 0, 0, 0, 0, 0], "Mo from the precursor alone, if its residues can form solids, and its carbon graphite, with no barrier": [0, 0, 1.1, 6.1, 95, 870, 2900], "C left in broken ligands by its first dose": [19, 19, 19, 16, 14, 14, 14], "at_400_°C_where_the_cycles_give_no_growth": {"left_on_each_nm2": {"N*": 8.1, "C2*": 4.6, "C*": 1.8, "CN*": 0.26}, "most_limiting_step": "NH3* + N* → NH2* + NH*, in the dose and purge of NH3. Its barrier on the bare face is 0.60 eV. Made ten times faster both ways, it raises the growth a few cycles later from 0.12 to 0.2, the most of 24 tried that pile up no residue. Over the last 20 of 200 more cycles the mean growth is 0.2 with that haste, and 0.12 without."}}, "RPBE": {"outcomes": {"50 to 650 °C": "no growth of Mo"}, "°C": [100, 150, 200, 250, 300, 350, 400], "Mo in a cycle": [0, 0, 0, 0, 0, 0, 0], "Mo from the precursor alone, with no sink for its carbon": [0, 0, 0, 0, 0, 0, 0], "Mo from the precursor alone, if its residues can form solids, and its carbon graphite, with no barrier": [0, 0, 0, 0, 0, 0, 0], "C left in broken ligands by its first dose": [0, 0, 0, 0, 0, 0, 0], "at_400_°C_where_the_cycles_give_no_growth": {"left_on_each_nm2": {"N*": 7.7, "CN*": 0.15}, "most_limiting_step": "Mo(PhEt)2* → Mo(cyclo[C(CHCH3)CHCHCHCHCH])(PhEt)* + H*, in the dose and purge of Mo(PhEt)2. Its barrier on the bare face is 0.46 eV. Made ten times faster both ways, it raises the growth a few cycles later from 0.00019 to 0.0017, the most of 26 tried that pile up no residue. Over the last 20 of 200 more cycles the mean growth is 0.00091 with that haste, and 0.00016 without."}}, "rev-vdW-DF2, if every adsorbate crowds every other": {"50 °C": "no growth of Mo, with solid Mo2C favoured", "75 to 125 °C": "no growth of Mo, with solid MoC favoured", "150 °C": "no growth of Mo, with solid MoN favoured", "175 to 200 °C": "no growth of Mo, with solid C favoured", "225 to 400 °C": "no growth of Mo, with solid MoC favoured", "425 °C": "no growth of Mo, with solid Mo2N favoured", "450 °C": "no growth of Mo", "475 °C": "no growth of Mo, with solid MoC favoured", "500 to 575 °C": "self-limited growth, with solid MoC favoured", "600 to 650 °C": "self-limited growth, with solid MoC favoured; the precursor by itself deposits more if its residues can form MoC"}}, "one_simulated_cycle": {"about": "Cycle 5 of rev-vdW-DF2's simulation at 600 °C, on each nm². Only the largest amounts are given.", "doses": [{"dose": "Mo(PhEt)2", "gases_given_off_less_taken_up": {"H2(g)": 0.66, "cyclo[C(CHCH2)CHCHCHCHCH](g)": 0.21, "Mo(PhEt)2(g)": -0.18, "PhEt(g)": 0.051, "N2(g)": 0.031}, "left_after_its_purge": {"N*": 6.8, "C2*": 5.7, "C*": 2.1}}, {"dose": "NH3", "gases_given_off_less_taken_up": {"H2(g)": 270, "NH3(g)": -180, "N2(g)": 89, "HCN(g)": 0.65}, "left_after_its_purge": {"N*": 7.1, "C2*": 5.3, "C*": 2.3}}, {"dose": "H2", "gases_given_off_less_taken_up": {"N2(g)": 0.088, "H2(g)": -0.05, "C2H2(g)": 0.018, "HCN(g)": 0.015, "C2H4(g)": 0.01}, "left_after_its_purge": {"N*": 6.9, "C2*": 5.3, "C*": 2.3}}]}, "simulated_window_up_to_400_°C": {"rev-vdW-DF2": "none", "r²SCAN+rVV10": "none", "optB88-vdW": "none", "RPBE": "none", "agreement": "No functional has one.", "rev-vdW-DF2, if every adsorbate crowds every other": "none"}}